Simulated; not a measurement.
{"formula": "Rb2Hg3S4", "space_group": "Ibam", "property": "point defect", "of": {"defect": "Yb on Hg's site", "site_is_one_of": [["Hg", "4a", 0, 0, 0.25], ["Hg", "8g", 0, 0.3435, 0.25]]}, "method": {"name": "r²SCAN+rVV10 supercell at one k-point, searched from several starting structures in PBEsol, corrected for its size, and set against HSE06's band edges", "program": "VASP 6.6.1, with our DFT code for the band edges and the permittivity, and pydefect 0.10.1 for the correction", "known_error": "Levels of a 4f shell weren't checked against measurement, but in r²SCAN Eu's lay 1.1 and 2.9 eV nearer the valence band, in two crystals, than an empirical model of spectra puts them; formation energies were 0.5 eV off for Schottky and Frenkel pairs, nearly all in halides, and a like calculation of neutral oxygen vacancies was 0.8 eV off."}, "notes": ["Charges from +2 to −2 were calculated, in a supercell of 54 atoms whose images lie 11.3 Å apart. There, at one mean-value k-point, away from Γ, VASP relaxed 16 defect structures with PBEsol, and then, with r²SCAN+rVV10, the best at each charge that the defect held. A relaxation stops, often at its first step in the second functional, once it is predicted to gain under 4 meV more in the first or 8 meV in the second, and that gain is counted. One that runs out of steps may have up to 50 meV left. The size correction (after Kumagai and Oba) uses a static permittivity of 9 to 28 by axis.", "An electron that might trap itself beside it wasn't sought. Only the nearest neighbours are listed, so longer bonds may be left out.", "The remaining notes are on the crystal's structure and ground state.", "The gap in r²SCAN+rVV10 is typically 20 to 30% too narrow, by our tests."], "caution": "Some of these results are doubtful; see the notes after them.", "values": {"stable_charges": null, "transition_levels": null, "formation_energy_with_fermi_level_at_valence_band_top_eV": null, "formation_energy_with_fermi_level_in_mid_gap_eV": null}, "structure": {"cell": {"a": 6.2, "b": 11.28, "c": 14.029}, "sites": [["Rb", "8j", 0.2379, 0.3797, 0], ["Hg", "4a", 0, 0, 0.25], ["Hg", "8g", 0, 0.3435, 0.25], ["S", "16k", 0.2256, 0.1316, 0.1354]], "relaxed_in": "r²SCAN+rVV10", "starting_structure": "a calculated one from the Open Quantum Materials Database"}, "ground_state": {"method": "r²SCAN+rVV10", "program": "our DFT code", "energy_above_hull_meV_per_atom": 0, "magnetic_order": "none"}, "notes_on_the_results": {"notes": ["The band edges are HSE06's, by our DFT code, 2.7 eV apart. Aligned by the mean electrostatic potential, HSE06's valence-band top lies 0.39 eV below r²SCAN+rVV10's, and its conduction-band bottom 0.24 eV above r²SCAN+rVV10's, whose gap is 2.11 eV with the supercell's settings. These values leave out spin–orbit coupling, which hardly changes the ground state's gap. Unless it is said below, a deep level stays put while those edges move, so its depth changes by that edge's shift.", "The defect's levels aren't settled, since at a charge of +2, +1, −1 and −2 a run didn't finish or didn't settle.", "The study goes on without counting those runs of the defect, so none of the numbers below is settled. That leaves no calculated state at a charge of +2, −1 and −2, though one there may be stable. It may lie far lower, so any formation energy below may be far too high, and any charge beyond those that were calculated is a guess. As the Fermi level rises through the gap, the defect's charge goes from +1 to 0. (+1/0) lies 2.38 eV above the valence-band top and 0.35 eV below the conduction-band bottom: its hole traps itself on a single Yb (one with 4 S neighbours). That comes from the closed shell's own orbital, counted from the band edge, which avoids the self-interaction that spreads such a carrier. This level moves with that edge, so HSE06's shift is no part of its depth.", "At a charge of 0, it has 4 S at 2.64 Å, where Hg had 4 S at 2.60 Å. At a charge of +1 the defect has the trapped hole. 100% of its orbital is on one Yb. The Yb's 4 bonds to S, of 2.64 Å, shorten by 0.01 Å. Farther out, four Hg at 3.51 to 3.85 Å move most, by 0.09 Å.", "Formation energy, not settled: −0.06 eV with the Fermi level in mid-gap (−1.43 eV at the valence-band top and 0.95 eV at the conduction-band bottom), under the conditions of growth that favour the defect most, with chemical potentials, counted from the elements at 0 K, of −4.72 eV for Yb and 0.00 eV for Hg, in equilibrium with elemental Hg, solid Rb₂HgS₂ from our own calculations and solid RbYb₂S₃ (structure by analogy). Where the energy is below zero, the defect would form until it had moved the Fermi level.", "At a charge of +1 the defect can capture an electron from the conduction-band bottom, which frees 0.35 eV. Its luminescence isn't settled, since its levels aren't, so these numbers are only for information. The atoms then move, by 3.1 amu^½ Å in mass-weighted distance, and give 0.34 eV to phonons, so the emission peaks at 0.01 eV. Of that relaxation, 0.23 eV is the correction for the cell's size, mostly for the ions' polarisation beyond it. The motion and its forces are only those within the cell. By the forces that set off that motion, the phonons' mean energy is 28 meV, and so the Huang–Rhys factor is 12. That makes the band 0.23 eV wide at half its height in the cold, and 0.33 eV at 300 K. The two states' parabolas cross 0.00 eV up, which is the classical barrier to capture without light. Any error in HSE06's gap passes into these energies.", "At a charge of +2, +1, 0, −1 and −2 at least one starting structure didn't settle, or rearranged the whole cell, and is left out. It didn't settle on every site, so a lower one may have been missed. Where Yb has a partly filled d or f shell, its levels are less sure, since r²SCAN misplaces such a shell. Spin–orbit coupling is left out, though it is strong in the f shell of Yb."]}, "run_times": {"this_property": ["Our DFT code, r²SCAN single point, 2 runs (18 atoms): 13 s (24 k-points) and 29 s (80 k-points) on 4 vCPUs (Intel Xeon).", "Our DFT code, r²SCAN single point with band energies, 2 runs (18 atoms, 24 k-points): 11 s (bands at 33 k-points) and 16 s (bands at 59 k-points) on 16 vCPUs (Intel Xeon).", "Our DFT code, r²SCAN single point with band energies (18 atoms, 45 k-points, bands at 4 k-points): 19 s on 4 vCPUs (Intel Xeon).", "Our DFT code, HSE06 single point with band energies (18 atoms, 24 k-points, bands at 2 k-points): 3.3 min on 16 vCPUs (Intel Xeon).", "Our DFT code, r²SCAN DFPT Γ-point phonons, permittivity and Born charges with their ground state (18 atoms, 45 k-points, further k-points of its own for the field's response): 2.4 min on 16 vCPUs (Intel Xeon).", "pydefect, finite-size charge corrections, 9 runs: 2 to 4 s each on 4 vCPUs, summing to 25 s.", "Its runs, timed or not, include those on the perfect crystal, and any on an element, but not those behind its hull of competing phases."]}}